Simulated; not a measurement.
{"formula": "LiSrSb", "space_group": "Pnma", "property": "infrared spectrum", "method": {"name": "r²SCAN+rVV10, from the harmonic vibrations at Γ and the Born charges, with the response to a field in r²SCAN", "program": "dft", "known_error": "In our tests of r²SCAN on 200 measured infrared and Raman lines of 41 crystals, half of the frequencies were within 1.6% and nine in ten within 7%, soft ones worst, but no intensity was compared with a measurement."}, "notes": ["By symmetry, the optical modes are 6Ag + 3B1g + 6B2g + 3B3g, seen in Raman spectra alone; 5B1u + 2B2u + 5B3u, seen in infrared spectra alone; and 3Au, seen in neither.", "Only a few kinds of bond are examined in naming a mode's motion, so it may also stretch others.", "The lines are at their harmonic, transverse frequencies. Stability away from Γ wasn't calculated. Intensities are areas, averaged over directions and for a mole of the formula as it's written. A relative one has the largest as 100, and is null where symmetry forbids the line. Brackets give the direction of the field that is absorbed. Only the main shares of the kinetic energy are given.", "The values leave out spin–orbit coupling.", "The remaining notes are on the crystal's structure and ground state.", "Without spin–orbit coupling, a narrow gap in r²SCAN+rVV10 of a compound of Sb, Te, Hg or Tl can be too wide as well as too narrow.", "With spin–orbit coupling a gap in r²SCAN+rVV10 is usually too narrow, so it needn't be nearer the real one than the gap without."], "caution": "Some of these results are doubtful; see the notes after them.", "structure": {"cell": {"a": 8.026, "b": 4.814, "c": 8.43}, "sites": [["Li", "4c", 0.1588, 0.25, 0.0757], ["Sr", "4c", 0.0033, 0.25, 0.7079], ["Sb", "4c", 0.2767, 0.25, 0.4067]], "relaxed_in": "r²SCAN+rVV10", "starting_structure": "a measured one from the Crystallography Open Database"}, "values": {"infrared_active_lines": 12, "strongest_line_cm-1": 121, "its_intensity_km_per_mol": 131, "total_intensity_km_per_mol": 740, "highest_polar_longitudinal_frequency_cm-1": 349, "lines": [{"frequency_cm-1": 64, "symmetry": "Ag", "relative_intensity": null, "raman_active": true, "kinetic_energy": "Sb 56%, Sr 40%"}, {"frequency_cm-1": 80, "symmetry": "Ag", "relative_intensity": null, "raman_active": true, "kinetic_energy": "Sb 52%, Sr 48%"}, {"frequency_cm-1": 82, "symmetry": "B1g", "relative_intensity": null, "raman_active": true, "kinetic_energy": "Sb 52%, Sr 48%"}, {"frequency_cm-1": 85, "symmetry": "B3u (∥ a)", "relative_intensity": 0, "raman_active": false, "kinetic_energy": "Sr 90%"}, {"frequency_cm-1": 86, "symmetry": "B1u (∥ c)", "relative_intensity": 18, "raman_active": false, "kinetic_energy": "Sb 88%"}, {"frequency_cm-1": 89, "symmetry": "Au", "relative_intensity": null, "raman_active": false, "kinetic_energy": "Sb 55%, Sr 43%"}, {"frequency_cm-1": 89, "symmetry": "B3g", "relative_intensity": null, "raman_active": true, "kinetic_energy": "Sb 80%, Sr 17%"}, {"frequency_cm-1": 96, "symmetry": "B2g", "relative_intensity": null, "raman_active": true, "kinetic_energy": "Sb 75%, Sr 25%"}, {"frequency_cm-1": 97, "symmetry": "Au", "relative_intensity": null, "raman_active": false, "kinetic_energy": "Sr 57%, Sb 43%"}, {"frequency_cm-1": 97, "symmetry": "Ag", "relative_intensity": null, "raman_active": true, "kinetic_energy": "Sr 58%, Sb 40%"}, {"frequency_cm-1": 102, "symmetry": "B3g", "relative_intensity": null, "raman_active": true, "kinetic_energy": "Sr 82%, Sb 18%"}, {"frequency_cm-1": 106, "symmetry": "B3u (∥ a)", "relative_intensity": 46, "raman_active": false, "kinetic_energy": "Sb 66%, Sr 34%"}, {"frequency_cm-1": 107, "symmetry": "B2g", "relative_intensity": null, "raman_active": true, "kinetic_energy": "Sb 77%, Sr 23%"}, {"frequency_cm-1": 111, "symmetry": "B1g", "relative_intensity": null, "raman_active": true, "kinetic_energy": "Sr 50%, Sb 47%"}, {"frequency_cm-1": 115, "symmetry": "B1u (∥ c)", "relative_intensity": 85, "raman_active": false, "kinetic_energy": "Sb 50%, Sr 49%"}, {"frequency_cm-1": 115, "symmetry": "Ag", "relative_intensity": null, "raman_active": true, "kinetic_energy": "Sb 51%, Sr 45%"}, {"frequency_cm-1": 119, "symmetry": "B3u (∥ a)", "relative_intensity": 76, "raman_active": false, "kinetic_energy": "Sb 67%, Sr 31%"}, {"frequency_cm-1": 121, "symmetry": "B2u (∥ b)", "relative_intensity": 100, "raman_active": false, "kinetic_energy": "Sr 59%, Sb 41%"}, {"frequency_cm-1": 122, "symmetry": "B2g", "relative_intensity": null, "raman_active": true, "kinetic_energy": "Sr 74%, Sb 24%"}, {"frequency_cm-1": 128, "symmetry": "B2g", "relative_intensity": null, "raman_active": true, "kinetic_energy": "Sr 72%, Sb 24%"}, {"frequency_cm-1": 141, "symmetry": "B1u (∥ c)", "relative_intensity": 0, "raman_active": false, "kinetic_energy": "Sr 87%"}, {"frequency_cm-1": 222, "symmetry": "B3u (∥ a)", "relative_intensity": 67, "raman_active": false, "kinetic_energy": "Li 95%", "motion": "stretches Li–Sb"}, {"frequency_cm-1": 223, "symmetry": "B2g", "relative_intensity": null, "raman_active": true, "kinetic_energy": "Li 96%", "motion": "stretches Li–Sb"}, {"frequency_cm-1": 231, "symmetry": "Ag", "relative_intensity": null, "raman_active": true, "kinetic_energy": "Li 92%", "motion": "stretches Li–Sb"}, {"frequency_cm-1": 243, "symmetry": "B1u (∥ c)", "relative_intensity": 8, "raman_active": false, "kinetic_energy": "Li 91%", "motion": "stretches Li–Sb"}, {"frequency_cm-1": 322, "symmetry": "Ag", "relative_intensity": null, "raman_active": true, "kinetic_energy": "Li 98%", "motion": "stretches Li–Sb"}, {"frequency_cm-1": 329, "symmetry": "Au", "relative_intensity": null, "raman_active": false, "kinetic_energy": "Li 98%", "motion": "stretches Li–Sb"}, {"frequency_cm-1": 330, "symmetry": "B1g", "relative_intensity": null, "raman_active": true, "kinetic_energy": "Li 97%", "motion": "stretches Li–Sb"}, {"frequency_cm-1": 330, "symmetry": "B1u (∥ c)", "relative_intensity": 73, "raman_active": false, "kinetic_energy": "Li 97%", "motion": "stretches Li–Sb"}, {"frequency_cm-1": 334, "symmetry": "B3g", "relative_intensity": null, "raman_active": true, "kinetic_energy": "Li 97%", "motion": "stretches Li–Sb"}, {"frequency_cm-1": 335, "symmetry": "B2u (∥ b)", "relative_intensity": 90, "raman_active": false, "kinetic_energy": "Li 97%", "motion": "stretches Li–Sb"}, {"frequency_cm-1": 337, "symmetry": "B3u (∥ a)", "relative_intensity": 0, "raman_active": false, "kinetic_energy": "Li 98%", "motion": "stretches Li–Sb"}, {"frequency_cm-1": 338, "symmetry": "B2g", "relative_intensity": null, "raman_active": true, "kinetic_energy": "Li 97%", "motion": "stretches Li–Sb"}]}, "ground_state": {"method": "r²SCAN+rVV10", "program": "dft", "energy_above_hull_meV_per_atom": 0, "magnetic_order": "none"}, "notes_on_the_results": {"notes": ["The second strongest line, at 335 cm⁻¹, is 90% as strong as the strongest, so a small error could make them change places.", "The Born charges, as means over directions and each element's atoms, are 0.87 for Li, 2.30 for Sr and −3.17 for Sb."]}, "run_times": {"this_property": ["r²SCAN+rVV10 finite-difference Γ-point phonons with their ground state (12 atoms, 72 k-points): 3.3 min on 4 vCPUs (Intel Xeon 6975P-C).", "r²SCAN DFPT permittivity and Born charges with their ground state (12 atoms, 72 k-points, further k-points of its own for the field's response): 43 s on 16 vCPUs (AMD EPYC).", "Together these used 25 vCPU-minutes."]}}